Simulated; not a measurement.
{"formula": "LaPt2CuGa", "space_group": "I-4m2", "property": "Bader charges", "method": {"name": "r²SCAN, with Bader's analysis of the density", "program": "our DFT code", "known_error": "In our tests on over 100 crystals, our DFT code's and VASP's mean charges of an element differed by 0.01 e in the median, and by about 0.3 e at most, in perchlorates, where our DFT code's match a calculation with all the electrons."}, "notes": ["A Bader charge is not an oxidation state: in a salt it's usually smaller, and in an alloy it also counts how the atoms share the space.", "Our own script averages the atoms' charges, and gives any maximum of the density on a bond between two like atoms of a non-metal or metalloid to those atoms.", "Electrons between the atoms, as in an electride, count as an atom's unless the density has a maximum there.", "The values leave out spin–orbit coupling."], "values": {"mean_charges_e": {"La": 1.7, "Pt": -1.19, "Cu": 0.15, "Ga": 0.54}, "mean_basin_volumes_Å3": {"La": 20.7, "Pt": 23.8, "Cu": 13.5, "Ga": 14.2}}, "structure": {"cell": {"a": 4.093, "c": 11.441}, "sites": [["La", "2a", 0, 0, 0], ["Pt", "4e", 0, 0, 0.3824], ["Cu", "2c", 0, 0.5, 0.25], ["Ga", "2d", 0, 0.5, 0.75]], "relaxed_in": "r²SCAN", "starting_structure": "a calculated one from the Alexandria database"}, "ground_state": {"method": "r²SCAN", "program": "our DFT code", "energy_above_hull_meV_per_atom": 63, "magnetic_order": "none"}, "run_times": {"this_property": ["Our DFT code, r²SCAN single point with Bader charges (5 atoms, 864 k-points): 25 s on 4 vCPUs (AMD EPYC)."]}}